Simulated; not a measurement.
{"formula": "CaRuF6", "space_group": "P312", "property": "magnetic ground state among collinear orders", "method": {"name": "r²SCAN", "program": "dft", "known_error": "On insulators without a U in our tests, it told rightly whether a magnet has a net moment or is an antiferromagnet in 124 of 135, missed measured ordered moments by 0.4 μB on average, and gave an order to 9 of 22 that really have none. Its competing phases and elements may have used any of our builds. Put on one zero, their energies agreed within 0.13 meV per atom in nine of ten, but about one magnetic run in fifty ended in another state."}, "notes": ["The moments are spins alone, and a site's is that within a sphere whose radius is about 0.4 of its atom's shortest bond. That holds only a third to three quarters of a 4d or 5d ion's spin."], "caution": "Some of these results are doubtful; see the notes after them.", "values": {"magnetic_order": "antiferromagnetic", "kind_of_order_is_decided_in_this_method": false, "net_moment_μB_per_formula_unit": 0.0, "site_moments_μB": {"Ru": [1.19, -1.19], "F": [0.07, -0.07, 0.03, -0.03]}, "list_of_orders_from_another_structure_or_filling": [{"order": "the ground state's order (spins opposed in half of the Ru–Ru pairs at 5.02 Å and 2/3 at 5.16 Å)", "energy_meV_per_magnetic_atom": -148}, {"order": "spins opposed in all of the Ru–Ru pairs at 5.02 Å and 2/3 at 5.16 Å", "energy_meV_per_magnetic_atom": -140}, {"order": "spins opposed in none of the Ru–Ru pairs at 5.02 Å and 2/3 at 5.16 Å", "energy_meV_per_magnetic_atom": -139}, {"order": "parallel spins", "energy_meV_per_magnetic_atom": 0}]}, "structure": {"cell": {"a": 5.152, "c": 5.043}, "sites": [["Ca", "1a", 0, 0, 0], ["Ru", "1d", "1/3", "2/3", 0.5], ["F", "6l", 0.0351, 0.366, 0.2721]], "relaxed_in": "r²SCAN", "starting_structure": "a calculated one from the Alexandria database"}, "ground_state": {"method": "r²SCAN", "program": "dft", "energy_above_hull_meV_per_atom": 0}, "notes_on_the_results": {"notes": ["By their coarse meshes of k-points, the list's energies can be several meV off.", "The magnetic order is undecided, since the lowest states are too close to rank with confidence. One of them has a net moment of 2.0 μB per formula unit, and the values are for another. Spins are opposed in half of the Ru–Ru pairs at 5.04 Å and in 2/3 at 5.15 Å.", "This is the lowest state found from ten collinear starts. The list's distances and energies, per Ru, are from rougher runs with fewer k-points, on the structure to which parallel spins first relaxed. With the two compared states relaxed and with the full k-points, this state lies 0.5 meV per Ru below parallel spins. The list leaves out further states, from +6.7 up. In the list, the state at 0 is a metal.", "Parallel spins gain 164 meV per Ru on leaving the crystal's symmetry, under which the electrons share a degenerate level's orbitals equally. That comes from filling some of those orbitals rather than others, together with the distortion, and mostly from the filling if the atoms hardly move. The comparison of the orders allows for it.", "In its magnetic order, a distortion strains the crystal by up to 0.9% and shifts atoms by up to 0.03 Å, which is averaged out in the structure that is given. Before that averaging, Ru has 6 F (2 at 1.91, 2 at 1.92 and 2 at 1.94 Å).", "The list is from before parallel spins gained 164 meV per Ru, so its differences hold much of that gain, and aren't couplings of the spins.", "Without a U, the gap in r²SCAN of a compound with moments on an open d shell can be several times too narrow.", "The ground state leaves out spin–orbit coupling, which is strong on Ru, and can change or remove the moments, and with them the order and any gap."]}}